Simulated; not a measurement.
{"formula": "SrCuZn2F8", "space_group": "Cmmm", "property": "relaxed structure and formation energy", "method": {"name": "r²SCAN+U (U = 3 eV on Cu)", "program": "dft", "known_error": "On oxides, oxysalts and halides of mono- and divalent Cu in our tests, each left out of the fit of its elements' energies, it missed measured formation enthalpies by 0.02 eV per atom on average. Its competing phases and elements may have used any of our builds. Put on one zero, their energies agreed within 0.13 meV per atom in nine of ten, but about one magnetic run in fifty ended in another state."}, "notes": ["A learned potential took the relaxation's first steps, and DFT finished it. No distortion of lower symmetry was looked for, except any that an order of spins or orbitals brings, so the crystal may be unstable against one.", "The hull is built from a list of measured and predicted phases of these elements, in the same method. Most of those were relaxed by a learned potential and then loosely by DFT, which in a few left the potential's cell as it was.", "The energies of the metals with a U, and of O₂, F₂ and Cl₂, each have a shift that is fitted to measured formation enthalpies.", "A label such as F1 counts that element's sites, in the structure's order.", "The formation energy is relative to fcc Sr (ferromagnetic in r²SCAN, unlike the real metal; the moments lower that metal by about 8 meV per Sr atom), Cu's fitted energy, hcp Zn and F₂'s fitted energy.", "Our list of phases has no other structure of this formula, so none was compared.", "In our tests on five chlorides and bromides, the gap in r²SCAN with a U was up to 1.5 eV too narrow. We have tested no fluoride, whose gap may be several eV too narrow.", "r²SCAN+U can choose the wrong magnetic order, or give one to a crystal that really has none."], "caution": "Some of these results are doubtful; see the notes after them.", "structure": {"cell": {"a": 6.786, "b": 7.208, "c": 6.541}, "sites": [["Sr", "2a", 0, 0, 0], ["Cu", "2d", 0, 0, 0.5], ["Zn", "4l", 0, 0.5, 0.2673], ["F", "4i", 0, 0.332, 0], ["F", "4j", 0, 0.3125, 0.5], ["F", "8o", 0.2033, 0, 0.2907]], "relaxed_in": "r²SCAN+U (U = 3 eV on Cu)", "before_relaxation": {"source": "a calculated one from the Alexandria database", "space_group": "Cmmm", "cell": {"a": 6.941, "b": 7.378, "c": 6.596}, "sites": [["Sr", "2a", 0, 0, 0], ["Cu", "2d", 0, 0, 0.5], ["Zn", "4l", 0, 0.5, 0.2668], ["F", "4i", 0, 0.3314, 0], ["F", "4j", 0, 0.3161, 0.5], ["F", "8o", 0.2008, 0, 0.29]]}}, "values": {"formation_energy_eV_per_atom": -2.756, "energy_above_hull_meV_per_atom": 87, "band_gap_eV": 2.59, "gap_is_direct": false, "least_direct_gap_eV": 2.63, "density_g_per_cm3": 4.5, "volume_Å3_per_atom": 13.33, "magnetic_order": "ferromagnetic", "kind_of_order_is_decided_in_this_method": false, "net_moment_μB_per_formula_unit": 1.0, "dimensions_of_bonding": 3, "is_polar": false, "nearest_neighbours_Å": {"Cu–F": 1.94, "Zn–F": 2.02, "Sr–F": 2.35}, "neighbours": {"Sr": "6 F (4 at 2.35 and 2 at 2.39 Å) [SrF₆ octahedron, angles 72 to 108°]", "Cu": "6 F (4 at 1.94 and 2 at 2.25 Å) [CuF₆ octahedron, uneven bonds]", "Zn": "6 F (2 at 2.02, 2 at 2.04 and 2 at 2.13 Å) [ZnF₆ octahedron, angles 69 to 104°]", "F1": "2 Zn at 2.13 Å (111° apart) and 1 Sr at 2.39 Å", "F2": "2 Zn at 2.04 Å (97° apart) and 1 Cu at 2.25 Å", "F3": "1 Cu at 1.94 Å, 1 Zn at 2.02 Å (Cu–F–Zn 140°) and 1 Sr at 2.35 Å"}, "shortest_distances_of_other_pairs_Å": {"Zn–Zn": 3.04, "Sr–Cu": 3.27, "Cu–Zn": 3.72, "Sr–Zn": 3.82}, "lowest_mixture_of_other_formulas": [{"formula": "ZnF2", "space_group": "P4_2/mnm", "share_of_atoms": 0.5, "formation_energy_eV_per_atom": -2.605, "structure_is_from": "the Materials Project"}, {"formula": "SrCuF4", "space_group": "I4/mcm", "share_of_atoms": 0.5, "formation_energy_eV_per_atom": -3.081, "structure_is_from": "the Materials Project"}], "energy_above_that_mixture_meV_per_atom": 87}, "notes_on_the_results": {"notes": ["The lowest orders that were compared lie within 1 meV per magnetic atom of each other, so in this method the crystal would order only below about 10 K, if at all, unless other pairs of spins couple more strongly.", "Through its 6 F, Sr shares edges with 2 Cu, and corners with 8 Zn. Through its 6 F, Cu shares edges with 2 Sr, and corners with 8 Zn. Through its 6 F, Zn shares edges with 2 Zn, and corners with 4 Sr and 4 Cu.", "The magnetic order is undecided, since the lowest states are too close to rank with confidence.", "The gap depends on the order: in r²SCAN+U and on the same k-points, another state, with opposed spins and no net moment, has a gap that is 0.12 eV wider.", "Occupations of the d shells' natural orbitals, out of 1 for each spin, with U = 3 eV on Cu: Cu, majority 1.00 × 2, 0.99 × 3 and minority 1.00 × 3, 0.99, 0.19.", "The electrons with a U may settle in several states, and this is the lowest that a search found in this cell.", "The band gap is indirect, from a point near k = (0, 0.42, 0.5) to a point near k = (0.48, 0, 0.5). Both edges of the gap belong to the minority spin. The least direct gap within one spin lies at a point near k = (0, 0.42, 0.5). Here k is in the reciprocal axes of the conventional cell."]}, "run_times": {"relaxation_and_ground_state": ["The learned potential PET-MAD, first guess at the structure, which DFT may not use (12 atoms): 15 s on 4 vCPUs (AMD EPYC).", "r²SCAN+U single point, 13 runs: from 5 s (12 atoms, 72 k-points, light settings) to 21 s (24 atoms, 32 k-points, spin-polarised, light settings) on 4 vCPUs (AMD EPYC), summing to 2.7 min.", "r²SCAN+U single point (24 atoms, 128 k-points, spin-polarised): 20 s on 16 vCPUs (AMD EPYC).", "r²SCAN+U search for the lowest filling of the orbitals, 2 runs (12 atoms, 3×3×3 k-mesh, spin-polarised, light settings): 9 to 28 s each on 4 vCPUs (AMD EPYC).", "r²SCAN+U relaxation (12 atoms, 72 k-points, spin-polarised, 5 steps): 10 s on 16 vCPUs (AMD EPYC).", "r²SCAN+U single point with band energies, 3 runs (12 atoms, 256 k-points, spin-polarised): from 10 s (bands at 31 k-points) to 15 s (bands at 91 k-points) on 16 vCPUs (AMD EPYC), summing to 35 s.", "Together these used 31 vCPU-minutes."]}}